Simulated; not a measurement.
{"series": "CH3C(C)(CH2)NH2* → CH3C(CH2)NH2* + C*, on the clean faces of conductors", "what_changes": "the face", "about": "These values are gathered from the members' own records, and the series may have further members that aren't given here. A pair of members is compared in the methods that have both. The methods disagree on it if two put it in opposite orders, each by more than any stated margin, and it's otherwise too close to tell if one is within that margin. Signs are counted likewise. A percentage is null where the mean size is within the margin. Agreement between methods doesn't show that they're right.", "quantities": [{"quantity": "the reaction's energy, in eV", "methods_and_checks": ["Plane-wave PAW DFT. rev-vdW-DF2 made the structures and vibrations, from starts that learned potentials proposed, and r²SCAN+rVV10, optB88-vdW and RPBE are single points on those structures. optB88-vdW is close kin to rev-vdW-DF2, so their agreement shows little, and RPBE has no dispersion, so it binds large fragments too weakly. A star marks what is adsorbed. Each fragment is alone in its cell on a clean face, where a film that grows is crowded and rough. Energies are electronic, with no zero-point energy unless they say so. Against 9 binding energies of H, O and small molecules on Ru, Rh and Ir, derived from measurements, the mean absolute error was 0.33 eV (29% of the mean size) in rev-vdW-DF2, 0.49 (43%) in r²SCAN+rVV10, 0.33 (29%) in optB88-vdW and 0.29 (25%) in RPBE. In rev-vdW-DF2, all of them were too strong. RPBE's error is mostly that of NH₃ and two alkanes, which it binds too weakly or not at all. In rev-vdW-DF2, 7 differences between them of over 0.2 eV (0.61 on average) were 25% off, and 100% had the right sign. So rev-vdW-DF2 missed our pass mark (0.2 eV and 25%, with differences under 50% off and 85% right in sign). Trends between faces are barely tested. No measured case had a halogen, a precursor or a large ligand, or was on Mo or a compound."], "members": [{"member": "Co(0001)", "rev-vdW-DF2": 0.03, "r²SCAN+rVV10": 0.23, "optB88-vdW": 0.04, "RPBE": 0.18}, {"member": "Pt(111)", "rev-vdW-DF2": -0.49, "r²SCAN+rVV10": -0.69, "optB88-vdW": -0.48, "RPBE": -0.36}, {"member": "β-Mo₂N(001)", "rev-vdW-DF2": -0.51, "r²SCAN+rVV10": -0.53, "optB88-vdW": -0.45, "RPBE": -0.24}], "agreement": {"margin": 0.05, "all methods but RPBE": {"on_each_member's_sign": {"agree": 2, "disagree": 0, "too_close_to_tell": 1}, "on_each_pair's_order": {"agree": 2, "disagree": 0, "too_close_to_tell": 1}}, "all methods": {"on_each_member's_sign": {"agree": 2, "disagree": 0, "too_close_to_tell": 1}, "on_each_pair's_order": {"agree": 2, "disagree": 0, "too_close_to_tell": 1}}, "r²SCAN+rVV10 against rev-vdW-DF2": {"on_each_member's_sign": {"agree": 2, "disagree": 0, "too_close_to_tell": 1}, "on_each_pair's_order": {"agree": 2, "disagree": 0, "too_close_to_tell": 1}, "mean_difference": -0.00667, "mean_absolute_difference_as_percent_of_the_mean_size": 40.8, "mean_absolute_difference_in_changes_between_members_as_percent_of_their_mean_size": 74.1}, "optB88-vdW against rev-vdW-DF2": {"on_each_member's_sign": {"agree": 2, "disagree": 0, "too_close_to_tell": 1}, "on_each_pair's_order": {"agree": 2, "disagree": 0, "too_close_to_tell": 1}, "mean_difference": 0.0267, "mean_absolute_difference_as_percent_of_the_mean_size": 7.8, "mean_absolute_difference_in_changes_between_members_as_percent_of_their_mean_size": 9.3}, "RPBE against rev-vdW-DF2": {"on_each_member's_sign": {"agree": 2, "disagree": 0, "too_close_to_tell": 1}, "on_each_pair's_order": {"agree": 2, "disagree": 0, "too_close_to_tell": 1}, "mean_difference": 0.183, "mean_absolute_difference_as_percent_of_the_mean_size": 53.4, "mean_absolute_difference_in_changes_between_members_as_percent_of_their_mean_size": 25.9}}}, {"quantity": "the barrier, as the rise from the reactants to the highest of them, the top and the products, in eV", "methods_and_checks": ["Plane-wave PAW DFT. rev-vdW-DF2 made the structures and vibrations, from starts that learned potentials proposed, and r²SCAN+rVV10, optB88-vdW and RPBE are single points on those structures. optB88-vdW is close kin to rev-vdW-DF2, so their agreement shows little, and RPBE has no dispersion, so it binds large fragments too weakly. A star marks what is adsorbed. Each fragment is alone in its cell on a clean face, where a film that grows is crowded and rough. Energies are electronic, with no zero-point energy unless they say so. Against 15 barriers of small molecules on Ru, Rh, Ir and NiAl, derived from measurements (three are those of functionals that match molecular beams, one of them RPBE), the mean absolute error was 0.41 eV (46% of the mean size) in rev-vdW-DF2, 0.50 (55%) in r²SCAN+rVV10, 0.35 (39%) in optB88-vdW and 0.16 (18%) in RPBE. On average rev-vdW-DF2 put the 7 from the gas 0.56 eV (77%) too low, the 5 splittings on the surface 0.29 eV (31%) too low and the 3 recombinations 0.28 eV (22%) too high. In rev-vdW-DF2, 29 differences between them of over 0.2 eV (0.87 on average) were 58% off, and 86% had the right sign. So rev-vdW-DF2 missed our pass mark (0.2 eV and 25%, with differences under 50% off and 85% right in sign). RPBE met it. Trends between faces are barely tested. No measured case had a halogen, a precursor or a large ligand, or was on Mo or a silicide."], "members": [{"member": "Co(0001)", "rev-vdW-DF2": 0.58, "r²SCAN+rVV10": 0.75, "optB88-vdW": 0.62, "RPBE": 0.76}, {"member": "Pt(111)", "rev-vdW-DF2": 0.63, "r²SCAN+rVV10": 0.68, "optB88-vdW": 0.57, "RPBE": 0.43}, {"member": "β-Mo₂N(001)", "rev-vdW-DF2": 0.74, "r²SCAN+rVV10": 0.81, "optB88-vdW": 0.74, "RPBE": 0.85}], "agreement": {"margin": 0.05, "all methods but RPBE": {"on_each_member's_sign": {"agree": 3, "disagree": 0}, "on_each_pair's_order": {"agree": 2, "disagree": 0, "too_close_to_tell": 1}}, "all methods": {"on_each_member's_sign": {"agree": 3, "disagree": 0}, "on_each_pair's_order": {"agree": 2, "disagree": 0, "too_close_to_tell": 1}}, "r²SCAN+rVV10 against rev-vdW-DF2": {"on_each_member's_sign": {"agree": 3, "disagree": 0}, "on_each_pair's_order": {"agree": 2, "disagree": 0, "too_close_to_tell": 1}, "mean_difference": 0.0967, "mean_absolute_difference_as_percent_of_the_mean_size": 14.9, "mean_absolute_difference_in_changes_between_members_as_percent_of_their_mean_size": 75.0}, "optB88-vdW against rev-vdW-DF2": {"on_each_member's_sign": {"agree": 3, "disagree": 0}, "on_each_pair's_order": {"agree": 2, "disagree": 0, "too_close_to_tell": 1}, "mean_difference": -0.00667, "mean_absolute_difference_as_percent_of_the_mean_size": 5.1, "mean_absolute_difference_in_changes_between_members_as_percent_of_their_mean_size": 62.5}, "RPBE against rev-vdW-DF2": {"on_each_member's_sign": {"agree": 3, "disagree": 0}, "on_each_pair's_order": {"agree": 2, "disagree": 0, "too_close_to_tell": 1}, "mean_difference": 0.03, "mean_absolute_difference_as_percent_of_the_mean_size": 25.1, "mean_absolute_difference_in_changes_between_members_as_percent_of_their_mean_size": 237.5}}}]}